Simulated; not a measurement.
{"formula": "SmVO3", "space_group": "Pnma", "property": "infrared spectrum", "method": {"name": "r²SCAN+U (U = 1 eV on V), from the harmonic vibrations at Γ and the Born charges, with those charges from Berry phases, and with the electronic permittivity in HSE06", "program": "our DFT code", "known_error": "In our tests of r²SCAN on 200 measured infrared and Raman lines of 41 crystals, half of the frequencies were within 1.6% and nine in ten within 7%, soft ones worst, but no intensity was compared with a measurement; none of those tests used our PAW files with 4f in the core or was on a magnet."}, "notes": ["In our tests HSE06's electronic permittivity was 5% below the measured one in MnO, and 7 to 25% below PBEsol+U's in four oxides.", "By symmetry, the optical modes are 7Ag + 5B1g + 7B2g + 5B3g, seen in Raman spectra alone; 9B1u + 7B2u + 9B3u, seen in infrared spectra alone; and 8Au, seen in neither.", "Only a few kinds of bond are examined in naming a mode's motion, so it may also stretch others.", "The lines are at their harmonic, transverse frequencies. Stability away from Γ wasn't calculated. Intensities are areas, averaged over directions and for a mole of the formula as it's written. A relative one has the largest as 100, and is null where symmetry forbids the line. Brackets give the direction of the field that is absorbed. Only the main shares of the kinetic energy are given.", "The remaining notes are on the crystal's structure and ground state.", "Sm is calculated as trivalent, with its 4f electrons held in the core, so their moment and levels are left out. Its PAW file is pslibrary's, regenerated with an added f projector that was set by agreement with VASP.", "Sm's empty 4f level may really lie below the conduction band, and narrow the gap.", "In our tests on oxides, the gap in r²SCAN with a U missed measured ones by 0.5 eV on average, and was about as often too wide as too narrow.", "r²SCAN+U can choose the wrong magnetic order, or give one to a crystal that really has none."], "caution": "Some of these results are doubtful; see the notes after them.", "structure": {"cell": {"a": 5.644, "b": 7.635, "c": 5.398}, "sites": [["Sm", "4c", 0.0628, 0.25, 0.4809], ["V", "4a", 0, 0, 0], ["O", "4c", 0.4714, 0.25, 0.5988], ["O", "8d", 0.2077, 0.5513, 0.693]], "relaxed_in": "r²SCAN+U (U = 1 eV on V)", "starting_structure": "a calculated one from the Materials Project"}, "values": {"infrared_active_lines": 25, "strongest_line_cm-1": 422, "its_intensity_km_per_mol": 568, "total_intensity_km_per_mol": 5114, "highest_polar_longitudinal_frequency_cm-1": 716, "lines": [{"frequency_cm-1": 87, "symmetry": "Au", "relative_intensity": null, "raman_active": false, "kinetic_energy": "Sm 87%"}, {"frequency_cm-1": 105, "symmetry": "B2g", "relative_intensity": null, "raman_active": true, "kinetic_energy": "Sm 97%"}, {"frequency_cm-1": 108, "symmetry": "Ag", "relative_intensity": null, "raman_active": true, "kinetic_energy": "Sm 96%"}, {"frequency_cm-1": 119, "symmetry": "B3u (∥ a)", "relative_intensity": 0, "raman_active": false, "kinetic_energy": "Sm 87%"}, {"frequency_cm-1": 131, "symmetry": "B1u (∥ c)", "relative_intensity": 2, "raman_active": false, "kinetic_energy": "Sm 87%"}, {"frequency_cm-1": 137, "symmetry": "B3g", "relative_intensity": null, "raman_active": true, "kinetic_energy": "Sm 98%"}, {"frequency_cm-1": 141, "symmetry": "Ag", "relative_intensity": null, "raman_active": true, "kinetic_energy": "Sm 92%"}, {"frequency_cm-1": 157, "symmetry": "B1g", "relative_intensity": null, "raman_active": true, "kinetic_energy": "Sm 87%"}, {"frequency_cm-1": 161, "symmetry": "B2g", "relative_intensity": null, "raman_active": true, "kinetic_energy": "Sm 99%"}, {"frequency_cm-1": 177, "symmetry": "B2u (∥ b)", "relative_intensity": 38, "raman_active": false, "kinetic_energy": "Sm 35%, O 35%, V 29%"}, {"frequency_cm-1": 181, "symmetry": "B1u (∥ c)", "relative_intensity": 42, "raman_active": false, "kinetic_energy": "Sm 37%, V 32%, O 30%"}, {"frequency_cm-1": 182, "symmetry": "Au", "relative_intensity": null, "raman_active": false, "kinetic_energy": "V 53%, O 36%"}, {"frequency_cm-1": 197, "symmetry": "B2u (∥ b)", "relative_intensity": 1, "raman_active": false, "kinetic_energy": "V 74%, O 24%"}, {"frequency_cm-1": 207, "symmetry": "B3u (∥ a)", "relative_intensity": 42, "raman_active": false, "kinetic_energy": "Sm 40%, V 34%, O 26%"}, {"frequency_cm-1": 230, "symmetry": "Au", "relative_intensity": null, "raman_active": false, "kinetic_energy": "V 87%"}, {"frequency_cm-1": 239, "symmetry": "B1g", "relative_intensity": null, "raman_active": true, "kinetic_energy": "O 94%"}, {"frequency_cm-1": 250, "symmetry": "Ag", "relative_intensity": null, "raman_active": true, "kinetic_energy": "O 91%"}, {"frequency_cm-1": 277, "symmetry": "B3u (∥ a)", "relative_intensity": 13, "raman_active": false, "kinetic_energy": "V 55%, O 45%"}, {"frequency_cm-1": 282, "symmetry": "B2g", "relative_intensity": null, "raman_active": true, "kinetic_energy": "O 99%"}, {"frequency_cm-1": 290, "symmetry": "Au", "relative_intensity": null, "raman_active": false, "kinetic_energy": "O 81%, V 19%"}, {"frequency_cm-1": 299, "symmetry": "B3u (∥ a)", "relative_intensity": 19, "raman_active": false, "kinetic_energy": "O 68%, V 28%"}, {"frequency_cm-1": 309, "symmetry": "B3g", "relative_intensity": null, "raman_active": true, "kinetic_energy": "O 98%"}, {"frequency_cm-1": 311, "symmetry": "B1u (∥ c)", "relative_intensity": 0, "raman_active": false, "kinetic_energy": "O 64%, V 30%"}, {"frequency_cm-1": 325, "symmetry": "B2u (∥ b)", "relative_intensity": 90, "raman_active": false, "kinetic_energy": "V 64%, O 36%"}, {"frequency_cm-1": 325, "symmetry": "Ag", "relative_intensity": null, "raman_active": true, "kinetic_energy": "O 100%"}, {"frequency_cm-1": 329, "symmetry": "B1u (∥ c)", "relative_intensity": 15, "raman_active": false, "kinetic_energy": "O 76%, V 23%"}, {"frequency_cm-1": 344, "symmetry": "B1u (∥ c)", "relative_intensity": 33, "raman_active": false, "kinetic_energy": "V 70%, O 30%"}, {"frequency_cm-1": 354, "symmetry": "B3u (∥ a)", "relative_intensity": 36, "raman_active": false, "kinetic_energy": "V 55%, O 37%"}, {"frequency_cm-1": 354, "symmetry": "Au", "relative_intensity": null, "raman_active": false, "kinetic_energy": "V 65%, O 35%"}, {"frequency_cm-1": 355, "symmetry": "B1g", "relative_intensity": null, "raman_active": true, "kinetic_energy": "O 95%"}, {"frequency_cm-1": 358, "symmetry": "B2u (∥ b)", "relative_intensity": 15, "raman_active": false, "kinetic_energy": "V 78%, O 21%"}, {"frequency_cm-1": 363, "symmetry": "B2g", "relative_intensity": null, "raman_active": true, "kinetic_energy": "O 98%"}, {"frequency_cm-1": 372, "symmetry": "B3u (∥ a)", "relative_intensity": 98, "raman_active": false, "kinetic_energy": "O 60%, V 39%"}, {"frequency_cm-1": 380, "symmetry": "Au", "relative_intensity": null, "raman_active": false, "kinetic_energy": "V 51%, O 47%", "motion": "stretches V–O"}, {"frequency_cm-1": 385, "symmetry": "Ag", "relative_intensity": null, "raman_active": true, "kinetic_energy": "O 98%"}, {"frequency_cm-1": 387, "symmetry": "B2u (∥ b)", "relative_intensity": 91, "raman_active": false, "kinetic_energy": "O 81%, V 18%"}, {"frequency_cm-1": 398, "symmetry": "B1u (∥ c)", "relative_intensity": 22, "raman_active": false, "kinetic_energy": "V 77%, O 17%", "motion": "stretches V–O"}, {"frequency_cm-1": 422, "symmetry": "B1u (∥ c)", "relative_intensity": 100, "raman_active": false, "kinetic_energy": "O 75%, V 24%", "motion": "stretches V–O"}, {"frequency_cm-1": 436, "symmetry": "B3g", "relative_intensity": null, "raman_active": true, "kinetic_energy": "O 100%"}, {"frequency_cm-1": 440, "symmetry": "Ag", "relative_intensity": null, "raman_active": true, "kinetic_energy": "O 100%"}, {"frequency_cm-1": 451, "symmetry": "B3u (∥ a)", "relative_intensity": 27, "raman_active": false, "kinetic_energy": "O 76%, V 24%"}, {"frequency_cm-1": 456, "symmetry": "B2g", "relative_intensity": null, "raman_active": true, "kinetic_energy": "O 99%"}, {"frequency_cm-1": 476, "symmetry": "B1u (∥ c)", "relative_intensity": 4, "raman_active": false, "kinetic_energy": "O 91%"}, {"frequency_cm-1": 494, "symmetry": "B3g", "relative_intensity": null, "raman_active": true, "kinetic_energy": "O 100%", "motion": "stretches V–O"}, {"frequency_cm-1": 501, "symmetry": "B2g", "relative_intensity": null, "raman_active": true, "kinetic_energy": "O 100%"}, {"frequency_cm-1": 501, "symmetry": "Au", "relative_intensity": null, "raman_active": false, "kinetic_energy": "O 89%", "motion": "stretches V–O"}, {"frequency_cm-1": 502, "symmetry": "B2u (∥ b)", "relative_intensity": 0, "raman_active": false, "kinetic_energy": "O 89%", "motion": "stretches V–O"}, {"frequency_cm-1": 517, "symmetry": "B1g", "relative_intensity": null, "raman_active": true, "kinetic_energy": "O 100%", "motion": "stretches V–O"}, {"frequency_cm-1": 518, "symmetry": "B3u (∥ a)", "relative_intensity": 51, "raman_active": false, "kinetic_energy": "O 88%", "motion": "stretches V–O"}, {"frequency_cm-1": 529, "symmetry": "Au", "relative_intensity": null, "raman_active": false, "kinetic_energy": "O 92%", "motion": "stretches V–O"}, {"frequency_cm-1": 530, "symmetry": "Ag", "relative_intensity": null, "raman_active": true, "kinetic_energy": "O 100%", "motion": "stretches V–O"}, {"frequency_cm-1": 535, "symmetry": "B1u (∥ c)", "relative_intensity": 44, "raman_active": false, "kinetic_energy": "O 96%", "motion": "stretches V–O"}, {"frequency_cm-1": 542, "symmetry": "B2u (∥ b)", "relative_intensity": 80, "raman_active": false, "kinetic_energy": "O 94%", "motion": "stretches V–O"}, {"frequency_cm-1": 545, "symmetry": "B3u (∥ a)", "relative_intensity": 40, "raman_active": false, "kinetic_energy": "O 78%, V 22%"}, {"frequency_cm-1": 662, "symmetry": "B2g", "relative_intensity": null, "raman_active": true, "kinetic_energy": "O 100%", "motion": "stretches V–O"}, {"frequency_cm-1": 667, "symmetry": "B1g", "relative_intensity": null, "raman_active": true, "kinetic_energy": "O 98%", "motion": "stretches V–O"}, {"frequency_cm-1": 702, "symmetry": "B3g", "relative_intensity": null, "raman_active": true, "kinetic_energy": "O 100%", "motion": "stretches V–O"}]}, "ground_state": {"method": "r²SCAN+U", "program": "our DFT code", "energy_above_hull_meV_per_atom": 0, "magnetic_order_without_4f_moments": "antiferromagnetic"}, "notes_on_the_results": {"notes": ["The second strongest line, at 372 cm⁻¹, is 98% as strong as the strongest, so a small error could make them change places.", "The Born charges, as means over directions and each element's atoms, are 4.11 for Sm, 3.69 for V and −2.60 for O. A line's dipole needn't follow from the mean Born charges, since their principal values run from 2.77 to 4.25 for V and from −3.66 to −1.93 for O."]}, "run_times": {"this_property": ["Our DFT code, r²SCAN+U finite-difference Γ-point phonons with their ground state (20 atoms, 96 k-points, spin-polarised): 19 min on 16 vCPUs (Intel Xeon).", "Our DFT code, r²SCAN+U single point with Berry-phase polarisation, 7 runs (20 atoms, 245 k-points, spin-polarised): 18 to 35 s each on one H100 GPU, summing to 3.4 min.", "Our DFT code, r²SCAN+U single point with Berry-phase polarisation, 11 runs (20 atoms, 245 k-points, spin-polarised): 2.3 to 7.8 min each on 16 vCPUs, summing to 43 min.", "Our DFT code, HSE06 single point (20 atoms, 36 k-points, spin-polarised): 7.0 min on 16 vCPUs (AMD EPYC).", "Our DFT code, HSE06 DFPT permittivity and Born charges with their ground state (20 atoms, 36 k-points, spin-polarised): 14 min on 32 vCPUs (AMD EPYC).", "Together these used 26 vCPU-hours and 3.4 min of an H100."]}}